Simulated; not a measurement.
{"formula": "Hf3N4", "space_group": "I-43d", "property": "dielectric response", "method": {"name": "r²SCAN perturbation theory, at 0 K", "program": "dft", "known_error": "In our tests against measurements, in r²SCAN, electronic permittivities over 5, in transition metals' compounds, were typically 16% too high (12 crystals), and static ones over 40 were from 6 to 130% too high, the largest worst (8, mostly measured at room temperature)."}, "notes": ["In our tests on crystals that have gaps under 1.5 eV and no Pb or Bi, the electronic permittivity was up to 40% off.", "The indices and the reflectance, at normal incidence, hold well below the gap and above the vibrations, and the polarisability is by Clausius and Mossotti's relation.", "Tensors have x along a and y in the plane of a and b, and a Born tensor is that of the atom at its site's listed position, with a row for each direction of the field.", "The listed frequencies are harmonic, at Γ and transverse, with each degenerate set given once. Stability away from Γ wasn't calculated.", "The static permittivity is for a cell that keeps its shape, so it leaves out any part from a piezoelectric strain.", "The values leave out spin–orbit coupling.", "The remaining notes are on the crystal's structure and ground state.", "The measured crystal that matches it was made under high pressure, and may be only metastable at normal pressure.", "A real form can lie above another if it is made at high pressure or temperature. DFT can also misrank two forms, as r²SCAN puts rutile above anatase, and hcp Co above bcc.", "The gap in r²SCAN is typically 20 to 30% too narrow, by our tests.", "With spin–orbit coupling a gap in r²SCAN is usually too narrow, so it needn't be nearer the real one than the gap without."], "caution": "The crystal's structure or ground state is in some doubt; see the notes after the results.", "structure": {"cell": {"a": 6.707}, "sites": [["Hf", "12a", 0.375, 0, 0.25], ["N", "16c", 0.065, 0.065, 0.065]], "relaxed_in": "r²SCAN", "starting_structure": "a measured one from the Crystallography Open Database"}, "values": {"static_permittivity": 41.0, "electronic_permittivity": 10.1, "ionic_permittivity": 30.9, "refractive_index": 3.18, "principal_refractive_indices": [3.177, 3.177, 3.177], "birefringence": 0.0, "reflectance_below_the_gap": 0.272, "electronic_polarisability_Å3_per_formula_unit": 13.5, "static_permittivity_tensor": [[41.0, 0, 0], [0, 41.0, 0], [0, 0, 41.0]], "electronic_permittivity_tensor": [[10.1, 0, 0], [0, 10.1, 0], [0, 0, 10.1]], "born_charges_e": [{"site": "Hf", "mean": 5.02, "tensor": [[4.71, 0, 0], [0, 5.17, 0.13], [0, -0.13, 5.17]]}, {"site": "N", "mean": -3.76, "tensor": [[-3.76, -0.32, -0.06], [-0.06, -3.76, -0.32], [-0.32, -0.06, -3.76]]}], "infrared_active_frequencies_cm-1": [91, 210, 319, 412, 519], "permittivity_that_each_adds": [0.07, 7.33, 20.3, 3.14, 0.03], "other_optical_frequencies_cm-1": [101, 140, 181, 222, 327, 421, 503, 602, 620, 681, 702], "highest_polar_longitudinal_frequency_cm-1": 636}, "measured": ["Measured on Hf3N4 (amorphous): static permittivity 30 (film, grown by atomic layer deposition)."], "ground_state": {"method": "r²SCAN", "program": "dft", "energy_above_hull_meV_per_atom": 87, "magnetic_order": "none"}, "notes_on_the_results": {"notes": ["Of the 30.9 that the ions add to the mean permittivity, 20.3 comes from the vibration at 319 cm⁻¹ (kinetic energy 79% N and 21% Hf), 7.33 from that at 210 cm⁻¹ (85% Hf and 15% N) and 3.14 from that at 412 cm⁻¹ (97% N). The polar vibrations' mean frequency, weighted by what each adds and taken over inverse squares, is 283 cm⁻¹.", "The lowest optical vibration's kinetic energy is 99% Hf, and the highest one's 100% N.", "The remaining notes are on the crystal's structure and ground state.", "The crystal lies 87 meV per atom above another structure of this formula, one from OQMD in space group C2/m."]}, "run_times": {"this_property": ["r²SCAN DFPT Γ-point phonons, permittivity and Born charges with their ground state (14 atoms, 6×6×6 k-mesh, 8×8×8 k-mesh for the field's response in a reduced basis): 4.4 min on 16 vCPUs (AMD EPYC)."]}}